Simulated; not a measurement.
{"film": "amorphous In–Ga–Zn oxide (In:Ga:Zn = 2:1:3)", "defect": "one added H", "series": "Added H atoms in amorphous In–Ga–Zn oxide (In:Ga:Zn = 2:1:3), from site to site", "method": "Plane-wave PAW DFT in our DFT code, at the one k-point (¼, ¼, ¼) and at the film's own fixed lattice. r²SCAN found the structures, with the middle of a smooth cutoff at 330 eV in the searches and then at 540 eV. HSE06, DD-PBE0 and HISS are single points at those structures, at 510 eV. DD-PBE0 has 1/ε∞ = 0.26 of exact exchange, by the film's calculated ε∞, and HISS is a double range-separated hybrid. An even number of electrons was relaxed without spin, and then tested for a lower magnetic state in r²SCAN, but in the hybrids only at saddles with a narrow gap. \"HSE06, relaxed\" is no single point, but has each structure converged again in HSE06. At each charge DFT relaxed starting structures about the site, and for a full shell that stayed there a learned potential proposed more. The lowest form at the site was taken, which needn't be the lowest in the cell. Where hops were searched, it then settled, step by step, into any lower minimum that it reaches with its electrons kept, either over less than 0.2 eV or, if that minimum is no hop away, by a way no higher than its lowest hop. Values are for the settled form unless they say otherwise. H was searched throughout one sphere, of radius 3.5 Å about an O, so its forms lie at different places. At +1 it's a hydroxyl. At −1 it was searched as H⁻ on metal, and separately as a hydroxyl beside two electrons that metals trap within 4.2 Å of the H, and a level takes the lower of those in each method unless it says otherwise. That second search mostly began by drawing two metals together as the O between them made way. It had no learned potential, hops or settling, so how fast its form arises is unknown, and charge 0 wasn't started from it. A hop moves an O or H by over 1.5 Å to another site, or changes what an H is bonded to. It keeps any trapped electrons at every minimum and saddle on its way, and in r²SCAN has a barrier back of at least 0.15 eV. Its barrier is r²SCAN's highest saddle over the start, with no zero-point energy or correction for images. Where it has several, those within 0.1 eV of that one were tested too, and some lower ones, as where its prefactor is large. Its rate adds the waiting time over any of them that lengthens the wait by a quarter or more in some method. An untested one may still be the slowest. A rate is along that one way, and counts no time in any minimum but the start. A hop's end may fall further. A single hop may be undone, so these aren't the activation energies of diffusion. Climbing-image nudged elastic bands (NEBs) ran towards the likeliest neighbouring minima. A saddle was sought at each hump, and any that converged was relaxed down both sides, until saddles, or NEBs with no hump, joined the two ends, or a few rounds had run. The lowest hops found are given, with each sort of end in turn. Rates are from harmonic transition-state theory with quantum modes and no thermal expansion, times Skodje and Truhlar's tunnelling factor for a parabolic barrier. A prefactor is one saddle's rate divided by exp(−barrier/kT), so it includes the zero-point energy, which the barrier leaves out. Every method's rate has r²SCAN's prefactor, in which any other mode within 15 cm⁻¹ of zero counts as 15. The modes are the whole cell's, at the lower cutoff. Structures and charges are r²SCAN's. In, Ga and Zn count as bonded to O within 2.65, 2.35 and 2.5 Å, and to H within 2.45, 2.2 and 2.25. A bond to O is broken or made if it passes that by 0.15 Å on both sides. Coordinates are in Å from the O, the vacant site, the H or the middle of two H.", "film's_making": "The film is modelled by 7 cubic, periodic and stoichiometric cells of 162 atoms, with no surface and no hydrogen of their own. A learned potential cooled each from a melt, at 10 K/ps from 1,900 to 700 K, at no pressure. 3 more of this film's cells were dropped for beginning to crystallise. r²SCAN relaxed the cells to zero pressure, though a cube keeps a shear stress of about 1 GPa, and aged them: it put a vacancy (neutral, and +2) or a proton at each O, or a hydride beside each metal atom, relaxed, undid that and relaxed again, and kept any form that was over 0.04 eV lower with no O–O or metal–metal bond. A wider search can still find lower ones. A sputtered or ALD film isn't made so, and its structure may differ.", "known_errors": "At 34 sites r²SCAN's search was repeated with twice the effort and another seed. Of their 50 lowest barriers, 37 stayed within 0.05 eV. The rest moved by a median of 24%, and three several-fold, mostly as the defect began in another form. At the full cutoff and with opposite finite differences, 12 hops' r²SCAN prefactors moved by 0.08 of a decade (root mean square; 20%), but the harmonic approximation itself wasn't tested. Converged again in cells eight times as large, in r²SCAN at the lower cutoff, 61 barriers moved by 0.10 eV (root mean square; 12% of their mean), and most where the defect rearranges the film widely. Nine more had saddles whose filled level lay over r²SCAN's conduction edge or within 0.3 eV of it, and at least four of those ionised. Even with their electrons kept at the defect, the nine fell by 25% on average (17% in HSE06 at those structures), and two by over 75%. At the same structures, 31 r²SCAN barriers differed in VASP by 0.05 eV (root mean square; 6%). Against the RPA at the same structures, 36 barriers of defects with H were on average 12% lower in r²SCAN, and 7 to 8% in HSE06 and DD-PBE0, while HISS's scattered by 12%. For 24 of bare vacancies, the root mean square difference was 5% in HSE06 and DD-PBE0, 10% in r²SCAN and 14% in HISS. ", "lab_check": "We found no measurement of single hops in a film, or of H⁻'s, so only H⁺'s long-range diffusion was tested. For H⁺ in crystalline In₂O₃, HSE06's diffusivity at 450 °C was 6 times the measured one, within our bar of 30 times, but its activation energy was 44% (0.21 eV) too high, which misses our bar of 25%. In amorphous InGaZnO₄, HSE06's diffusivity (a geometric mean of eight cells) was off from four measured ones by a factor of 12 (from the logarithms' root mean square), within the bar of 30, being about 12 times too low at 100 °C and 19 times too high at 400. Its activation energy was 54% (0.44 eV) over the slope through those four, which misses the bar of 25%, and the other methods' were 46 to 68% over. The search was widened after the first comparison, in which HSE06 had a factor of 14 and 61%. The four are from one study, by way of a later paper's figure, of films rich in H whose ratio we took to be 1:1:1, and don't lie on one line: deuterium's slope up to 200 °C is 0.89 eV, and H's from 300 °C is 1.29. In crystalline ZnO, where we set no bar as measured slopes disagree, HSE06's diffusivity at 300 °C was about 85 times two measured ones, which traps may lower. Models of films' anneals and transistors' drift that were built on like calculations have missed their tests against measurements.", "cell": {"atoms": "In24 Ga12 Zn36 O90", "side_Å": 12.56, "film's_density_g/cm³": 6.06}, "site": "cell 6, site 136, an O that was chosen at random, apart from its cell's others", "charges": [{"charge": "+1", "start": {"hydrogen_is": "a hydroxyl", "hydrogen": [{"nearest_O_Å": 0.975, "next_O_Å": 2.0, "between_those_O_Å": 2.69, "nearest_O's_metals": "In at 2.16 Å (6 O), In at 2.20 Å (6 O), In at 2.36 Å (6 O)", "Bader_charge_e": 0.59}]}, "search": "16 relaxations at neighbouring places, 32 NEBs and 38 saddles", "hops": [{"hop": "the proton moves to another O", "saddles_on_the_way": 2, "at_the_highest": "H turns on its O", "H_moves_Å": [3.04], "film's_change": {"furthest_move": "Zn by 1.24 Å", "move_over_0.5_Å": "1 Zn", "bonds_broken": "3 Zn–O", "bonds_made": "1 Zn–O"}, "saddle": {"its_unstable_mode_moves_most": "H", "hydrogen": [{"nearest_O_Å": 0.965, "next_O_Å": 2.17, "between_those_O_Å": 2.85, "nearest_O's_metals": "Zn at 2.04 Å (4 O), Zn at 2.19 Å (4 O), In at 2.28 Å (6 O), Zn at 2.49 Å (6 O)", "Bader_charge_e": 0.55}], "atoms_within_3.5_Å_of_the_moving_H_xyz": "H 0.00 0.00 0.00; O 0.80 -0.54 0.05; O -0.13 2.05 -0.70; Zn -1.71 1.46 0.11; Zn 2.10 0.99 0.44; Zn 1.10 -0.76 2.21; In 0.21 -2.07 -1.53; O -1.42 -2.36 -0.12; O -2.93 0.18 -0.59; O 1.60 1.14 2.33; O -0.65 -0.92 2.94; Zn 0.15 1.79 -2.72; O -1.59 2.04 2.02; Zn 2.63 -2.23 0.04; O -0.73 -1.17 -3.16", "imaginary_wavenumber_cm⁻¹": 289}, "end": {"hydrogen_is": "a hydroxyl", "hydrogen": [{"nearest_O_Å": 0.976, "next_O_Å": 2.06, "between_those_O_Å": 2.68, "nearest_O's_metals": "Zn at 2.10 Å (4 O), Zn at 2.17 Å (4 O), In at 2.24 Å (6 O)", "Bader_charge_e": 0.58}]}, "end_over_the_start_eV": {"r²SCAN": 0.29, "HSE06": 0.31, "DD-PBE0": 0.31, "HISS": 0.29, "HSE06, relaxed": 0.31}, "barrier_eV": {"r²SCAN": 0.56, "HSE06": 0.57, "DD-PBE0": 0.57, "HISS": 0.56, "HSE06, relaxed": 0.57}, "barrier's_range_across_methods": {"eV": 0.01, "percent_of_their_mean": 2}, "zero-point_change_eV": -0.03, "rates": {"100 °C": {"prefactor_THz": 36.0, "log10_of_the_rate_per_second": {"r²SCAN": 6.0, "HSE06": 5.9, "DD-PBE0": 5.9, "HISS": 6.0, "HSE06, relaxed": 5.8}, "range_in_decades": 0.2, "H's_rate_over_D's": 1.4}, "250 °C": {"prefactor_THz": 35.0, "log10_of_the_rate_per_second": {"r²SCAN": 8.2, "HSE06": 8.1, "DD-PBE0": 8.1, "HISS": 8.1, "HSE06, relaxed": 8.0}, "range_in_decades": 0.1, "H's_rate_over_D's": 1.4}, "400 °C": {"prefactor_THz": 34.0, "log10_of_the_rate_per_second": {"r²SCAN": 9.4, "HSE06": 9.3, "DD-PBE0": 9.3, "HISS": 9.3, "HSE06, relaxed": 9.3}, "range_in_decades": 0.1, "H's_rate_over_D's": 1.3}}}, {"hop": "the proton moves to another O", "saddles_on_the_way": 2, "H_moves_Å": [3.31], "film's_change": {"furthest_move": "Zn by 0.58 Å", "move_over_0.5_Å": "1 Zn", "bonds_broken": "1 Zn–O", "bonds_made": "1 Zn–O"}, "saddle": {"its_unstable_mode_moves_most": "H", "hydrogen": [{"nearest_O_Å": 1.198, "next_O_Å": 1.26, "between_those_O_Å": 2.4, "nearest_O's_metals": "Zn at 2.08 Å (4 O), In at 2.08 Å (6 O), In at 2.16 Å (6 O)", "Bader_charge_e": 0.58}], "atoms_within_3.5_Å_of_the_moving_H_xyz": "H 0.00 0.00 0.00; O 0.93 0.69 -0.30; O -1.20 -0.23 0.30; In -0.78 1.82 -0.68; Zn 1.58 0.71 1.67; In 1.93 -1.00 -1.18; Zn -0.89 -0.65 2.26; O -0.04 -1.67 -1.91; O 2.27 -1.05 0.93; In -2.10 -1.51 -1.05; O -0.87 2.64 1.22; O -0.62 1.15 -3.03; O 0.27 -2.14 2.73; O 0.61 0.54 3.40", "imaginary_wavenumber_cm⁻¹": 911}, "end": {"hydrogen_is": "a hydroxyl", "hydrogen": [{"nearest_O_Å": 0.971, "next_O_Å": 2.1, "between_those_O_Å": 2.72, "nearest_O's_metals": "In at 2.17 Å (5 O), Zn at 2.18 Å (4 O), In at 2.33 Å (6 O)", "Bader_charge_e": 0.56}]}, "end_over_the_start_eV": {"r²SCAN": 0.47, "HSE06": 0.49, "DD-PBE0": 0.49, "HISS": 0.57, "HSE06, relaxed": 0.48}, "barrier_eV": {"r²SCAN": 1.02, "HSE06": 1.0, "DD-PBE0": 1.01, "HISS": 1.08, "HSE06, relaxed": 0.99}, "barrier's_range_across_methods": {"eV": 0.09, "percent_of_their_mean": 9}, "zero-point_change_eV": -0.1, "other_saddles_that_slow_it": [{"over_r²SCAN's_highest_eV": {"r²SCAN": -0.05, "HSE06": -0.05, "DD-PBE0": -0.06, "HISS": -0.1}, "imaginary_wavenumber_cm⁻¹": 158, "zero-point_change_eV": 0.0, "prefactor_THz": {"100 °C": 6.0, "250 °C": 6.4, "400 °C": 6.5}}], "rates": {"100 °C": {"prefactor_THz": 120.0, "log10_of_the_rate_per_second": {"r²SCAN": -0.3, "HSE06": -0.1, "DD-PBE0": -0.2, "HISS": -0.7, "HSE06, relaxed": 0.0}, "range_in_decades": 0.7, "H's_rate_over_D's": 1.4}, "250 °C": {"prefactor_THz": 50.0, "log10_of_the_rate_per_second": {"r²SCAN": 3.4, "HSE06": 3.5, "DD-PBE0": 3.5, "HISS": 3.1, "HSE06, relaxed": 3.6}, "range_in_decades": 0.6, "H's_rate_over_D's": 1.4}, "400 °C": {"prefactor_THz": 31.0, "log10_of_the_rate_per_second": {"r²SCAN": 5.4, "HSE06": 5.5, "DD-PBE0": 5.5, "HISS": 5.2, "HSE06, relaxed": 5.6}, "range_in_decades": 0.4, "H's_rate_over_D's": 1.4}}, "notes": ["Its rates, and H's over D's (in r²SCAN), count the other saddle given too, while the barrier and the prefactor beside them are those of r²SCAN's highest alone. A height over it is from single points at both saddles, as the search left them, with spin tested only at a narrow gap. Relaxed HSE06 takes HSE06's."]}, {"hop": "the proton moves to another O", "saddles_on_the_way": 2, "H_moves_Å": [2.76], "film's_change": {"furthest_move": "Ga by 0.75 Å", "move_over_0.5_Å": "1 Ga, 2 O and 2 Zn", "bonds_broken": "2 Ga–O and 2 Zn–O", "bonds_made": "1 Ga–O and 2 Zn–O"}, "saddle": {"its_unstable_mode_moves_most": "H", "hydrogen": [{"nearest_O_Å": 1.22, "next_O_Å": 1.23, "between_those_O_Å": 2.34, "nearest_O's_metals": "In at 2.06 Å (6 O), In at 2.21 Å (6 O), In at 2.36 Å (6 O)", "Bader_charge_e": 0.57}], "atoms_within_3.5_Å_of_the_moving_H_xyz": "H 0.00 0.00 0.00; O -0.02 0.45 1.13; O 0.61 -0.71 -0.80; In 0.56 -1.68 1.09; In 1.90 0.98 -0.13; O -1.95 0.45 -0.96; In -1.11 -1.39 -1.79; O 0.89 1.80 -1.77; In -1.96 0.96 1.62; O -1.37 -2.37 0.35; In -1.07 2.40 -1.24; O 2.73 -0.77 1.02; O -1.25 3.00 0.84", "imaginary_wavenumber_cm⁻¹": 1130}, "end": {"hydrogen_is": "a hydroxyl", "hydrogen": [{"nearest_O_Å": 0.98, "next_O_Å": 1.79, "between_those_O_Å": 2.64, "nearest_O's_metals": "In at 2.13 Å (6 O), In at 2.17 Å (6 O), In at 2.28 Å (6 O)", "Bader_charge_e": 0.58}]}, "end_over_the_start_eV": {"r²SCAN": 0.55, "HSE06": 0.5, "DD-PBE0": 0.49, "HISS": 0.42, "HSE06, relaxed": 0.49}, "barrier_eV": {"r²SCAN": 1.09, "HSE06": 1.02, "DD-PBE0": 1.03, "HISS": 1.0, "HSE06, relaxed": 1.02}, "barrier's_range_across_methods": {"eV": 0.09, "percent_of_their_mean": 9}, "zero-point_change_eV": -0.08, "rates": {"100 °C": {"prefactor_THz": 520.0, "log10_of_the_rate_per_second": {"r²SCAN": -0.1, "HSE06": 0.9, "DD-PBE0": 0.8, "HISS": 1.2, "HSE06, relaxed": 1.0}, "range_in_decades": 1.2, "H's_rate_over_D's": 5.1}, "250 °C": {"prefactor_THz": 160.0, "log10_of_the_rate_per_second": {"r²SCAN": 3.7, "HSE06": 4.3, "DD-PBE0": 4.3, "HISS": 4.5, "HSE06, relaxed": 4.4}, "range_in_decades": 0.9, "H's_rate_over_D's": 3.0}, "400 °C": {"prefactor_THz": 90.0, "log10_of_the_rate_per_second": {"r²SCAN": 5.8, "HSE06": 6.3, "DD-PBE0": 6.2, "HISS": 6.4, "HSE06, relaxed": 6.3}, "range_in_decades": 0.7, "H's_rate_over_D's": 2.4}}}]}, {"charge": "−1", "start": {"hydrogen_is": "H on metal", "hydrogen": [{"nearest_O_Å": 2.373, "its_metals": "Zn at 1.67 Å (3 O), Ga at 1.81 Å (4 O)", "Bader_charge_e": -0.49}]}, "search": "22 relaxations at neighbouring places, 15 NEBs and 19 saddles", "ionising": "It can give electrons to the conduction band, as it becomes a hydroxyl. In r²SCAN the lowest such way found has its top 1.12 eV over the start. That is only an upper bound, and has no rate, since the band lies well over its true edge at this k-point.", "hops": [{"hop": "H moves among the metals", "saddles_on_the_way": 1, "H_moves_Å": [3.61], "film's_change": {"furthest_move": "O by 0.89 Å", "move_over_0.5_Å": "1 O and 1 Zn", "bonds_broken": "1 Zn–O"}, "saddle": {"its_unstable_mode_moves_most": "H", "hydrogen": [{"nearest_O_Å": 2.166, "its_metals": "Zn at 1.51 Å (3 O)", "Bader_charge_e": -0.34}], "atoms_within_3.5_Å_of_the_moving_H_xyz": "H 0.00 0.00 0.00; Zn -0.39 1.23 0.79; O 0.81 -1.75 -0.99; Zn 2.30 -0.54 -0.43; O -0.40 1.14 -2.36; Zn -2.59 -0.46 0.78; In 0.01 -0.88 -2.60; O -1.48 -1.88 1.46; In 0.21 -2.78 0.62; O -1.17 0.85 2.50; O 0.49 2.90 0.97; O 2.17 -1.85 1.24; O -3.09 -0.04 -1.05; O -2.27 2.49 0.14; O 3.19 1.26 -0.12; O 2.31 -0.01 -2.55; In -2.31 1.75 -1.87", "imaginary_wavenumber_cm⁻¹": 263}, "end": {"hydrogen_is": "H on metal", "hydrogen": [{"nearest_O_Å": 2.336, "its_metals": "Zn at 1.61 Å (3 O), Zn at 1.71 Å (3 O), In at 2.35 Å (6 O)", "Bader_charge_e": -0.45}]}, "end_over_the_start_eV": {"r²SCAN": 0.26, "HSE06": 0.26, "DD-PBE0": 0.26, "HISS": 0.28, "HSE06, relaxed": 0.25}, "barrier_eV": {"r²SCAN": 0.9, "HSE06": 0.9, "DD-PBE0": 0.9, "HISS": 0.9, "HSE06, relaxed": 0.9}, "barrier's_range_across_methods": {"eV": 0.01, "percent_of_their_mean": 1}, "zero-point_change_eV": -0.04, "rates": {"100 °C": {"prefactor_THz": 690.0, "log10_of_the_rate_per_second": {"r²SCAN": 2.7, "HSE06": 2.6, "DD-PBE0": 2.7, "HISS": 2.7, "HSE06, relaxed": 2.7}, "range_in_decades": 0.1, "H's_rate_over_D's": 1.4}, "250 °C": {"prefactor_THz": 720.0, "log10_of_the_rate_per_second": {"r²SCAN": 6.2, "HSE06": 6.1, "DD-PBE0": 6.2, "HISS": 6.2, "HSE06, relaxed": 6.2}, "range_in_decades": 0.1, "H's_rate_over_D's": 1.3}, "400 °C": {"prefactor_THz": 750.0, "log10_of_the_rate_per_second": {"r²SCAN": 8.2, "HSE06": 8.1, "DD-PBE0": 8.1, "HISS": 8.2, "HSE06, relaxed": 8.2}, "range_in_decades": 0.1, "H's_rate_over_D's": 1.3}}}, {"hop": "H moves among the metals", "saddles_on_the_way": 1, "H_moves_Å": [2.36], "film's_change": {"furthest_move": "O by 1.47 Å", "move_over_0.5_Å": "3 O and 1 Zn", "bonds_broken": "1 Ga–O and 1 Zn–O", "bonds_made": "1 In–O and 3 Zn–O"}, "saddle": {"its_unstable_mode_moves_most": "H", "hydrogen": [{"nearest_O_Å": 2.374, "its_metals": "Zn at 1.71 Å (3 O), Zn at 2.00 Å (4 O), Zn at 2.21 Å (4 O)", "Bader_charge_e": -0.45}], "atoms_within_3.5_Å_of_the_moving_H_xyz": "H 0.00 0.00 0.00; Zn -1.27 -0.66 -0.93; Zn -0.71 1.78 0.56; Zn 0.70 1.17 -1.75; O -1.27 1.29 -1.53; Ga 1.36 0.26 2.04; O -0.37 0.74 2.35; O 1.91 -0.39 -1.79; O 2.26 1.23 0.70; O 1.83 -1.40 1.35; O -2.60 -0.92 0.52; Zn 1.03 -2.17 -2.03; O -1.04 -2.37 -1.95; In 3.39 -0.31 -0.26; Zn -3.00 0.69 1.53; Ga 0.99 -3.09 1.30", "imaginary_wavenumber_cm⁻¹": 142}, "end": {"hydrogen_is": "H on metal", "hydrogen": [{"nearest_O_Å": 2.455, "its_metals": "Zn at 1.71 Å (3 O), Zn at 1.80 Å (4 O), Zn at 1.94 Å (3 O)", "Bader_charge_e": -0.44}]}, "end_over_the_start_eV": {"r²SCAN": 0.76, "HSE06": 0.76, "DD-PBE0": 0.76, "HISS": 0.85, "HSE06, relaxed": 0.76}, "barrier_eV": {"r²SCAN": 0.92, "HSE06": 0.94, "DD-PBE0": 0.95, "HISS": 1.11, "HSE06, relaxed": 0.94}, "barrier's_range_across_methods": {"eV": 0.19, "percent_of_their_mean": 19}, "zero-point_change_eV": -0.1, "rates": {"100 °C": {"prefactor_THz": 600.0, "log10_of_the_rate_per_second": {"r²SCAN": 2.3, "HSE06": 2.1, "DD-PBE0": 2.0, "HISS": -0.3, "HSE06, relaxed": 2.1}, "range_in_decades": 2.6, "H's_rate_over_D's": 1.3}, "250 °C": {"prefactor_THz": 410.0, "log10_of_the_rate_per_second": {"r²SCAN": 5.7, "HSE06": 5.6, "DD-PBE0": 5.5, "HISS": 3.9, "HSE06, relaxed": 5.6}, "range_in_decades": 1.8, "H's_rate_over_D's": 1.2}, "400 °C": {"prefactor_THz": 340.0, "log10_of_the_rate_per_second": {"r²SCAN": 7.6, "HSE06": 7.5, "DD-PBE0": 7.4, "HISS": 6.2, "HSE06, relaxed": 7.5}, "range_in_decades": 1.4, "H's_rate_over_D's": 1.1}}}]}], "note_on_the_runs": "A run of rough relaxations has up to four, with the time of all and the steps of the longest.", "run_times": ["rough r²SCAN relaxations of a search, in our DFT code, 10 runs (163 atoms): 71 to 533 s each on 8 vCPUs (AMD EPYC, Intel Xeon).", "rough r²SCAN bands, with their saddles and descents, in our DFT code, 47 runs (163 atoms): 112 to 2,034 s each on 8 vCPUs (AMD EPYC, Intel Xeon).", "r²SCAN saddle search and single point, in our DFT code, 6 runs (163 atoms): 163 to 233 s each on 8 vCPUs (AMD EPYC).", "single points in HSE06, DD-PBE0, HISS, with the search for lower states, in our DFT code, 10 runs (163 atoms): 35 to 48 s each on one H200.", "HSE06 saddle search and single point, in our DFT code, 5 runs (163 atoms): 25 to 30 s each on one H200.", "r²SCAN relaxation and single point, in our DFT code, 5 runs (163 atoms): 138 to 205 s each on 8 vCPUs (AMD EPYC).", "HSE06 relaxation and single point, in our DFT code, 5 runs (163 atoms): 19 to 21 s each on one H200.", "the whole cell's rough r²SCAN force constants, by finite differences, in our DFT code, 7 runs (163 atoms): 150 to 168 s each on one H200.", "the whole cell's rough r²SCAN force constants, by finite differences, in our DFT code (163 atoms): 191 s on one H100.", "single points in r²SCAN, HSE06, DD-PBE0, HISS, with the search for lower states, in our DFT code, 2 runs (163 atoms): 46 s each on one H100."]}